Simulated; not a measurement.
{"formula": "TiPt5Sb", "space_group": "P4/mmm", "property": "relaxed structure and formation energy", "method": {"name": "r²SCAN", "program": "our DFT code", "known_error": "On alloys and other crystals with few anions or none in our tests, it missed measured formation enthalpies by 0.05 eV per atom and volumes by 1.5% on average. Its competing phases and elements may have used one too. Put on one zero, their energies agreed within 0.13 meV per atom in nine of ten, but about one magnetic run in fifty ended in another state."}, "notes": ["A learned potential took the relaxation's first steps, and DFT finished it. No distortion of lower symmetry was looked for, except any that an order of spins or orbitals brings, so the crystal may be unstable against one.", "The values with spin–orbit coupling rest on a further run, with no atom moved. All the others leave it out. In our tests on six compounds, our DFT code and VASP differed by 0.01 eV per atom on average in the coupling's effect on the formation energy.", "The hull is built from a list of measured and predicted phases of these elements, in the same method. Most of those were relaxed by a learned potential and then loosely by DFT, which in a few left the potential's cell as it was.", "In our tests the cohesive energies of 22 transition metals missed by 0.4 eV per atom on average, and a compound carries its elements' errors in proportion.", "The states at the Fermi level are averaged over about 0.1 eV.", "A label such as Pt1 counts that element's sites, in the structure's order.", "The formation energy is relative to ω-Ti (lower in r²SCAN than its usual form), fcc Pt and rhombohedral Sb.", "Our list of phases has no other structure of this formula, so none was compared."], "structure": {"cell": {"a": 3.954, "c": 7.6}, "sites": [["Ti", "1a", 0, 0, 0], ["Pt", "1c", 0.5, 0.5, 0], ["Pt", "4i", 0, 0.5, 0.2525], ["Sb", "1d", 0.5, 0.5, 0.5]], "relaxed_in": "r²SCAN", "before_relaxation": {"source": "a calculated one, made by putting other elements into a structure from the Materials Project or the Crystallography Open Database and relaxing it with the learned potential PET-OMat", "space_group": "P4/mmm", "cell": {"a": 3.977, "c": 7.64}, "sites": [["Ti", "1a", 0, 0, 0], ["Pt", "1c", 0.5, 0.5, 0], ["Pt", "4i", 0, 0.5, 0.2514], ["Sb", "1d", 0.5, 0.5, 0.5]]}}, "values": {"formation_energy_eV_per_atom": -0.661, "energy_above_hull_meV_per_atom": 13, "cohesive_energy_eV_per_atom": 5.75, "band_gap_eV": 0.0, "states_at_fermi_level_per_eV_per_atom": 0.73, "unenhanced_sommerfeld_coefficient_mJ_per_K2_per_mol_of_atoms": 1.72, "density_g_per_cm3": 16.0, "volume_Å3_per_atom": 16.97, "magnetic_order": "none", "formation_energy_with_spin_orbit_eV_per_atom": -0.627, "band_gap_with_spin_orbit_eV": 0.0, "states_at_fermi_level_with_spin_orbit_per_eV_per_atom": 0.77, "dimensions_of_bonding": 3, "is_polar": false, "nearest_neighbours_Å": {"Pt–Sb": 2.73, "Pt–Pt": 2.75, "Ti–Pt": 2.75}, "neighbours": {"Ti": "12 Pt (8 at 2.75 and 4 at 2.80 Å) [cuboctahedron]", "Pt1": "8 Pt at 2.75 Å and 4 Ti at 2.80 Å [cuboctahedron]", "Pt2": "2 Sb at 2.73 Å, 2 Ti at 2.75 Å and 6 Pt (2 at 2.75 and 4 at 2.80 Å)", "Sb": "8 Pt at 2.73 Å [distorted cube]"}, "shortest_distances_of_other_pairs_Å": {"Ti–Ti": 3.95, "Sb–Sb": 3.95}, "lowest_mixture_of_other_formulas": [{"formula": "TiPt3", "space_group": "P6_3/mmc", "share_of_atoms": 0.429, "formation_energy_eV_per_atom": -0.919, "structure_is_from": "the Materials Project"}, {"formula": "Pt3Sb2", "space_group": "R32", "share_of_atoms": 0.357, "formation_energy_eV_per_atom": -0.387, "structure_is_from": "our own calculations"}, {"formula": "TiPt5", "space_group": "Cmmm", "share_of_atoms": 0.214, "formation_energy_eV_per_atom": -0.663, "structure_is_from": "Alexandria"}], "energy_above_that_mixture_meV_per_atom": 13}, "notes_on_the_results": {"notes": ["No lower state came from starting with parallel or opposed spins."]}, "run_times": {"relaxation_and_ground_state": ["The learned potential PET-MAD, first guess at the structure, which DFT may not use (7 atoms): 19 s on 4 vCPUs (AMD EPYC).", "Our DFT code, r²SCAN single point, 12 runs: from 7 s (7 atoms, 300 k-points, light settings) to 34 s (14 atoms, 150 k-points, spin-polarised, light settings) on 4 vCPUs (AMD EPYC), summing to 3.1 min.", "Our DFT code, r²SCAN single point (14 atoms, 192 k-points, spin-polarised, light settings): 20 s on 16 vCPUs (AMD EPYC).", "Our DFT code, r²SCAN relaxation (7 atoms, 300 k-points, 5 steps): 14 s on 4 vCPUs (AMD EPYC).", "Our DFT code, r²SCAN relaxation (7 atoms, 810 k-points, 4 steps): 11 s on 16 vCPUs (AMD EPYC).", "Our DFT code, r²SCAN single point with band energies (7 atoms, 384 k-points, bands at 175 k-points): 24 s on 4 vCPUs (AMD EPYC).", "Our DFT code, r²SCAN single point with density of states (7 atoms, 144 k-points, 1,152-point k-mesh for the density of states): 17 s on 4 vCPUs (AMD EPYC).", "Our DFT code, r²SCAN+SOC single point with density of states (7 atoms, 144 k-points, 1,152-point k-mesh for the density of states): 12 s on 16 vCPUs (AMD EPYC).", "Together these used 29 vCPU-minutes."]}}